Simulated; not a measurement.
{"material": "amorphous As₃₀Se₃₉Te₃₁", "family": "selector and phase-change alloys", "design": {"base": "Se", "second": "Te", "second_percent": 31, "third": "As", "third_percent": 30, "fourth": null, "fourth_percent": 0}, "nominal_atomic_percent": {"As": 30.0, "Se": 39.0, "Te": 31.0}, "method": "One cell of this glass, which learned potentials quenched from the melt and DFT then relaxed. One cell's values scatter about the glass's. The melts were cooled under a load, which was chosen to bring six trial glasses near their measured densities. So fast a quench leaves more disorder than a real glass has, and the composition may really crystallise or unmix. VASP then calculated the cells in r²SCAN+rVV10 at one k-point, without spin. A cell counts as relaxed if no force is over 0.15 eV/Å. A learned potential proposes how the ions follow a strain or a field, and directions in which it slides are pinned. That can leave one cell's modulus a fifth too high. The moduli are Voigt's averages, an upper bound. Neighbours are counted within 0.4 Å of the sum of their covalent radii but not across four-membered rings, and their means are over the atoms. The mean bond length averages each kind of bond's median. The formation energy is from the elements' crystals and molecules, whose runs had their own cutoff and k-meshes, with no correction. The electrons' responses are plain r²SCAN's. The spectrum is of independent electrons on a finer mesh, with the empty bands raised by HSE06's shift. Tauc's line is fitted where α is 100,000 to 400,000 per cm. The index is at 1550 nm, from that spectrum alone. The index leaves out the defects' absorption, below the Tauc gap or under 0.25 eV in r²SCAN. A nearly gapless cell's index can be a fifth from the others'.", "check_against_measurements": {"summary": "Against measurements on chalcogenide films and glasses, this method's mean error, and its root-mean-square error in a change, were: density 3% low and 4% (32 cases, and 1 with no value); Young's modulus 14% low and 20% (32 cases); index 7% high and 11% (18 cases); dielectric constant κ 4% high and 24% (8 cases, and 2 with no value); Tauc gap 22% low and 29% (27 cases). Over amorphous materials of all sorts, they were 1% high and 2% for 50 bond lengths, and 1% high and 13% for 53 coordination numbers. Between like materials the Tauc gap did no better than predicting no change. There were too few cases to judge dielectric constant κ. No formation energy or thermal conductivity was compared.", "properties": {"density": {"bar": "met", "least_change_taken_as_resolved": "10%"}, "Young's modulus": {"bar": "missed, with an error in a change of 20%, against a bar of 13% and 44% for predicting no change", "least_change_taken_as_resolved": "22%"}, "refractive index": {"bar": "missed, with an error in a change of 11%, against a bar of 3.5% and 22% for predicting no change", "least_change_taken_as_resolved": "13%"}, "mean bond length": {"bar": "missed, with an error in a change of 2.7% among films, against a bar of 2% and 22% for predicting no change", "least_change_taken_as_resolved": "4%"}, "mean coordination number": {"bar": "missed, with an error in a change of 13% (15% among films), against a bar of 10% and 69% for predicting no change", "least_change_taken_as_resolved": "17%"}}, "failed": {"Tauc gap, between like materials": "an error in a change of 29%, against a bar of 9% and 24% for predicting no change"}}, "atoms_in_the_cell": {"As": 30, "Se": 39, "Te": 31}, "density_g_per_cm3": 4.91, "youngs_modulus_gpa": 19.163, "mean_coordination": 2.34, "mean_bond_length_angstrom": 2.543, "formation_energy_ev_per_atom": 0.024, "refractive_index": 3.463, "tauc_gap_ev": 1.026, "bulk_modulus_gpa": 14.909, "shear_modulus_gpa": 7.452, "hse06_gap_between_levels_at_gamma_ev": 1.128, "failures": ["It gave no response to a field. Its Born charges missed their sum rule by over 0.1 e an atom, as a stalled run's can, and it is left out."], "structure_from_the_learned_potential": {"cubic_cell_side_angstrom": 14.591, "positions_angstrom": {"As": [[12.736, 6.421, 2.945], [2.431, 6.192, 1.591], [1.69, 10.411, 6.433], [8.303, 2.964, 14.524], [1.12, 1.48, 10.294], [1.339, 10.732, 2.755], [5.126, 11.372, 4.807], [13.182, 8.432, 7.015], [14.066, 3.913, 12.49], [14.006, 3.961, 0.396], [12.285, 0.254, 2.625], [5.711, 14.268, 2.854], [14.297, 6.004, 9.319], [6.357, 4.73, 11.958], [10.985, 9.331, 7.817], [5.529, 3.039, 2.466], [7.972, 8.744, 9.247], [11.948, 2.093, 5.728], [12.289, 1.136, 13.88], [11.353, 8.332, 10.985], [9.655, 6.089, 13.183], [4.839, 8.937, 8.246], [6.426, 4.552, 14.4], [8.698, 5.637, 3.242], [4.278, 8.675, 3.386], [6.739, 6.929, 5.886], [8.1, 3.4, 5.845], [10.936, 12.789, 12.167], [13.025, 11.466, 0.591], [12.393, 0.118, 9.672]], "Se": [[10.831, 14.415, 0.704], [9.612, 7.384, 8.1], [12.115, 12.52, 3.338], [8.74, 11.864, 12.309], [4.395, 7.433, 5.442], [6.88, 9.887, 7.355], [12.609, 8.764, 13.071], [1.323, 2.441, 12.513], [7.908, 7.857, 3.982], [7.889, 3.906, 8.188], [11.387, 12.419, 9.831], [13.273, 4.195, 3.719], [4.684, 7.061, 1.63], [2.816, 4.521, 14.469], [13.856, 0.682, 5.324], [11.951, 6.037, 11.018], [9.194, 8.178, 12.108], [10.585, 1.352, 3.876], [6.179, 7.15, 9.41], [9.849, 4.977, 5.247], [10.579, 6.238, 1.864], [7.682, 6.543, 0.021], [13.726, 6.324, 0.72], [5.401, 13.583, 11.257], [0.666, 11.837, 4.845], [8.728, 4.498, 11.622], [7.817, 2.306, 2.202], [0.763, 13.726, 1.339], [11.652, 3.248, 0.258], [13.871, 9.709, 1.993], [13.968, 10.744, 13.026], [3.9, 11.442, 6.918], [14.258, 8.484, 9.204], [5.309, 1.55, 4.335], [6.165, 4.646, 5.165], [14.444, 14.068, 10.968], [1.886, 8.542, 3.687], [3.815, 12.931, 3.515], [12.859, 6.064, 6.975]], "Te": [[10.569, 0.884, 11.854], [3.116, 2.683, 6.849], [10.328, 3.317, 8.756], [0.441, 11.426, 8.511], [3.305, 12.186, 10.368], [10.078, 10.067, 5.43], [6.939, 0.941, 13.525], [9.229, 11.697, 2.294], [10.348, 0.824, 7.524], [1.82, 12.985, 13.738], [0.406, 6.386, 12.024], [4.252, 1.134, 0.854], [6.925, 10.269, 1.715], [5.873, 11.827, 14.235], [10.72, 10.18, 0.273], [7.177, 13.047, 5.339], [3.27, 3.936, 9.344], [6.297, 14.537, 7.501], [11.471, 12.447, 5.834], [0.436, 5.176, 5.311], [14.512, 14.253, 7.72], [5.689, 2.276, 11.395], [3.166, 6.028, 12.435], [13.844, 2.839, 9.026], [3.338, 10.734, 14.35], [2.633, 4.333, 3.468], [1.79, 1.549, 2.254], [3.47, 0.082, 7.466], [7.581, 12.866, 10.162], [2.268, 6.303, 8.372], [4.436, 9.725, 10.75]]}}, "structure_relaxed_by_dft": {"cubic_cell_side_angstrom": 14.642, "positions_angstrom": {"As": [[12.673, 6.485, 3.046], [2.508, 6.259, 1.593], [1.726, 10.436, 6.307], [8.406, 2.749, 14.588], [1.026, 1.681, 10.465], [1.462, 11.004, 2.598], [5.109, 11.418, 4.867], [13.161, 8.464, 7.044], [14.113, 4.342, 12.622], [14.038, 4.164, 0.469], [12.385, 0.26, 2.586], [5.742, 14.314, 2.94], [14.405, 6.262, 9.56], [6.402, 4.642, 12.084], [10.891, 9.37, 7.665], [5.548, 3.03, 2.522], [7.919, 8.629, 9.186], [12.039, 2.076, 5.777], [12.424, 1.166, 13.87], [11.178, 8.277, 10.871], [9.705, 6.01, 13.199], [4.761, 8.966, 8.274], [6.541, 4.37, 14.527], [8.7, 5.468, 3.304], [4.469, 8.717, 3.359], [6.743, 6.925, 5.923], [8.11, 3.342, 6.049], [11.01, 12.767, 12.124], [13.068, 11.443, 0.351], [12.477, 0.156, 9.747]], "Se": [[10.95, 14.532, 0.649], [9.56, 7.367, 7.904], [12.398, 12.559, 3.336], [8.826, 11.817, 12.253], [4.41, 7.438, 5.397], [6.826, 9.882, 7.363], [12.661, 8.569, 12.816], [1.135, 2.643, 12.689], [7.921, 7.72, 3.953], [7.982, 4.087, 8.329], [11.462, 12.464, 9.795], [13.352, 4.312, 3.803], [4.768, 7.046, 1.643], [2.963, 4.602, 14.51], [13.949, 0.595, 5.393], [11.826, 6.0, 10.854], [9.083, 8.06, 12.134], [10.703, 1.359, 3.853], [6.078, 7.066, 9.289], [9.936, 4.766, 5.262], [10.574, 6.095, 1.92], [7.79, 6.374, 0.109], [13.639, 6.503, 0.806], [5.449, 13.507, 11.397], [0.616, 11.856, 4.768], [8.768, 4.348, 11.717], [7.826, 2.167, 2.224], [0.774, 13.747, 1.476], [11.756, 3.327, 0.106], [14.152, 9.799, 1.762], [13.826, 10.631, 12.823], [3.854, 11.531, 6.965], [14.13, 8.656, 9.287], [5.362, 1.55, 4.414], [6.213, 4.598, 5.267], [14.531, 14.198, 11.012], [2.066, 8.781, 3.602], [3.82, 13.008, 3.555], [12.971, 6.05, 7.15]], "Te": [[10.657, 0.853, 11.893], [2.963, 2.735, 6.918], [10.407, 3.337, 8.91], [0.268, 11.53, 8.229], [3.409, 12.192, 10.453], [10.083, 10.08, 5.24], [6.909, 0.845, 13.562], [9.458, 11.796, 2.172], [10.418, 0.909, 7.552], [1.805, 13.001, 13.909], [0.677, 6.803, 12.223], [4.229, 1.15, 0.971], [6.999, 10.607, 2.031], [5.894, 11.635, 14.276], [10.772, 10.133, 0.252], [7.116, 13.118, 5.396], [3.169, 4.004, 9.417], [6.265, 14.559, 7.63], [11.389, 12.506, 5.685], [0.366, 5.317, 5.506], [14.555, 14.322, 7.766], [5.685, 2.237, 11.43], [3.362, 6.05, 12.446], [13.695, 2.909, 9.273], [3.319, 10.698, 14.386], [2.687, 4.354, 3.477], [1.793, 1.755, 2.37], [3.454, 0.177, 7.602], [7.604, 12.875, 10.156], [2.304, 6.418, 8.428], [4.466, 9.71, 10.805]]}}, "run_times": ["melt and quench on a learned NEP in LAMMPS, and an anneal on PET-MAD-S 1.6, 6 runs (100 atoms): 982 to 1,081 s each on 4 vCPUs (AMD EPYC).", "r²SCAN+rVV10 relaxation in VASP, 6 runs (100 atoms): 755 to 2,080 s each on 16 vCPUs (AMD EPYC, Intel Xeon).", "r²SCAN response to a field in VASP, 4 runs (100 atoms): 1,182 to 10,930 s each on 16 vCPUs (AMD EPYC, Intel Xeon).", "r²SCAN+rVV10 elastic constants in VASP, 6 runs (100 atoms): 550 to 1,545 s each on 16 vCPUs (AMD EPYC, Intel Xeon).", "HSE06 levels in VASP, 4 runs (100 atoms): 155 to 304 s each on 16 vCPUs (AMD EPYC, Intel Xeon).", "r²SCAN optical spectrum in VASP, 4 runs (100 atoms): 439 to 810 s each on 16 vCPUs (AMD EPYC).", "r²SCAN+rVV10 force constants in VASP, 3 runs (100 atoms): 624 to 792 s each on 16 vCPUs (AMD EPYC)."]}